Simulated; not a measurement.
{"formula": "Sr3Mn2ZrO9", "space_group": "P-3m1", "property": "phonon spectrum", "method": {"name": "harmonic phonons by finite displacements in r²SCAN+U", "program": "Our DFT code for the forces and phonopy 4.13 for the interpolation, with our own scripts for the force constants and sums", "known_error": "In our tests of r²SCAN, 11 of 136 crystals with a measured structure had an imaginary mode, and in 7 crystals whose lowest mode was at 20i to 73i cm⁻¹, VASP's lay within 9 cm⁻¹ of it."}, "notes": ["The force constants are from frozen waves at 4 distinct wavevectors, on a superlattice that is at least 11 Å across.", "The LO–TO splitting is from Born charges and ε∞ found by perturbation theory in our DFT code with PBEsol+U, on the crystal as relaxed in PBEsol+U, with a U of 3.9 eV on Mn, so the longitudinal modes and the highest frequency are less sure than the rest.", "The zone's boundary is listed only where a wave doubles the cell.", "The dispersion's lines are in the reciprocal axes of the conventional cell, and run from Γ up to the wave that doubles the primitive cell. A point with * is interpolated, which is least sure for the lowest branches, and can make a real mode imaginary. At ζ = 0 the longitudinal modes have their shift for that direction.", "A negative frequency is an imaginary one.", "The remaining notes are on the crystal's structure and ground state.", "In our tests on oxides, the gap in r²SCAN with a U missed measured ones by 0.5 eV on average, and was about as often too wide as too narrow.", "r²SCAN+U can choose the wrong magnetic order, or give one to a crystal that really has none."], "caution": "Some of these results are doubtful; see the notes after them.", "values": {"has_imaginary_modes": true, "most_imaginary_frequency_cm-1": -57, "most_imaginary_at": "A", "highest_frequency_cm-1": 841, "optical_frequencies_at_gamma_cm-1": [102, 121, 123, 123, 123, 123, 128, 130, 130, 155, 155, 155, 156, 156, 171, 268, 268, 268, 279, 283, 283, 333, 358, 358, 365, 365, 370, 397, 397, 423, 423, 437, 465, 511, 511, 547, 595, 595, 622, 622, 775, 840], "frequencies_at_zone_boundary_cm-1": {"A": [-57, -48, -48, 88, 88, 93, 93, 117, 125, 139, 139, 151, 167, 167, 179, 179, 193, 226, 232, 258, 276, 276, 310, 310, 337, 337, 358, 358, 380, 413, 413, 420, 420, 420, 461, 462, 515, 515, 599, 599, 617, 617, 733, 804, 839], "M": [51, 100, 100, 107, 114, 119, 121, 122, 133, 135, 166, 188, 189, 199, 200, 212, 227, 250, 252, 263, 272, 288, 292, 314, 323, 330, 343, 356, 364, 372, 395, 436, 443, 449, 471, 471, 492, 509, 559, 596, 604, 622, 773, 773, 817], "L": [95, 104, 106, 107, 117, 118, 123, 135, 142, 162, 163, 170, 179, 188, 204, 205, 213, 236, 266, 273, 284, 285, 297, 305, 306, 334, 345, 345, 366, 386, 398, 402, 419, 449, 473, 491, 499, 521, 524, 594, 601, 627, 752, 770, 824]}, "dispersion_cm-1": {"(ζ, 0, 0)": {"ζ = 0": [0, 0, 0, 102, 121, 123, 123, 123, 124, 128, 130, 132, 155, 155, 156, 156, 171, 171, 268, 268, 279, 283, 283, 314, 333, 358, 365, 365, 370, 396, 397, 423, 423, 437, 438, 465, 511, 547, 552, 595, 622, 622, 745, 775, 840], "ζ = 1/4*": [70, 71, 80, 107, 116, 123, 123, 127, 128, 131, 151, 158, 165, 168, 179, 180, 204, 217, 260, 272, 274, 278, 296, 301, 329, 344, 346, 357, 380, 391, 399, 416, 431, 451, 458, 470, 510, 523, 553, 594, 613, 624, 761, 772, 828], "ζ = 1/2": [51, 100, 100, 107, 114, 119, 121, 122, 133, 135, 166, 188, 189, 199, 200, 212, 227, 250, 252, 263, 272, 288, 292, 314, 323, 330, 343, 356, 364, 372, 395, 436, 443, 449, 471, 471, 492, 509, 559, 596, 604, 622, 773, 773, 817]}, "(ζ, ζ, 0)": {"ζ = 0": [0, 0, 0, 102, 121, 123, 123, 123, 124, 128, 130, 132, 155, 155, 156, 156, 171, 171, 268, 268, 279, 283, 283, 314, 333, 358, 365, 365, 370, 396, 397, 423, 423, 437, 438, 465, 511, 547, 552, 595, 622, 622, 745, 775, 840], "ζ = 1/3*": [103, 103, 104, 104, 117, 119, 132, 132, 136, 147, 147, 154, 194, 194, 205, 248, 249, 249, 253, 253, 267, 280, 302, 302, 325, 325, 330, 369, 369, 388, 394, 423, 423, 461, 472, 472, 495, 532, 532, 600, 600, 609, 773, 773, 824], "ζ = 1/2": [51, 100, 100, 107, 114, 119, 121, 122, 133, 135, 166, 188, 189, 199, 200, 212, 227, 250, 252, 263, 272, 288, 292, 314, 323, 330, 343, 356, 364, 372, 395, 436, 443, 449, 471, 471, 492, 509, 559, 596, 604, 622, 773, 773, 817]}, "(0, 0, ζ)": {"ζ = 0": [0, 0, 0, 102, 121, 123, 123, 123, 123, 128, 130, 130, 155, 155, 156, 156, 171, 173, 268, 268, 279, 283, 283, 326, 333, 358, 358, 365, 365, 397, 397, 423, 423, 435, 439, 465, 511, 511, 595, 595, 622, 622, 716, 795, 840], "ζ = 1/4*": [44, 53, 53, 68, 68, 86, 112, 112, 122, 135, 135, 137, 156, 156, 174, 179, 179, 204, 272, 273, 273, 276, 294, 294, 343, 343, 366, 369, 369, 402, 402, 423, 423, 427, 446, 468, 513, 513, 597, 597, 620, 620, 724, 799, 840], "ζ = 1/2": [-57, -48, -48, 88, 88, 93, 93, 117, 125, 139, 139, 151, 167, 167, 179, 179, 193, 226, 232, 258, 276, 276, 310, 310, 337, 337, 358, 358, 380, 413, 413, 420, 420, 420, 461, 462, 515, 515, 599, 599, 617, 617, 733, 804, 839]}}, "density_of_states": {"bin_width_cm-1": 50, "percent_of_modes": [0, 5, 17, 11, 7, 10, 9, 9, 6, 6, 5, 3, 4, 0, 1, 4, 2], "percent_imaginary": 0.1}, "mean_frequency_cm-1": null, "zero_point_energy_meV_per_atom": null, "vibrational_entropy_J_per_K_mol_atoms": null, "isochoric_heat_capacity_J_per_K_mol_atoms": null}, "structure": {"cell": {"a": 5.514, "c": 6.796}, "sites": [["Sr", "1a", 0, 0, 0], ["Sr", "2d", "1/3", "2/3", 0.3158], ["Mn", "2d", "1/3", "2/3", 0.8392], ["Zr", "1b", 0, 0, 0.5], ["O", "3e", 0.5, 0, 0], ["O", "6i", 0.1741, 0.8259, 0.6781]], "relaxed_in": "r²SCAN+U (U = 1.7 eV on Mn)", "starting_structure": "a calculated one from the Alexandria database"}, "ground_state": {"method": "r²SCAN+U", "program": "our DFT code", "energy_above_hull_meV_per_atom": 13, "magnetic_order": "antiferromagnetic"}, "notes_on_the_results": {"notes": ["There are imaginary modes at 1 of the 4 wavevectors that were calculated. The lowest calculated mode is 57i cm⁻¹ at A. It has 100% of its kinetic energy on O, and moves the atoms mostly perpendicular to c. O moves furthest. So the crystal would distort at 0 K, unless zero-point motion prevents it. Heat can make such a structure stable, which harmonic phonons can't show.", "The optical frequencies at Γ are without the shift of the longitudinal modes, which takes none above the highest.", "The sums over the modes don't count as values, since they need every mode to be real. With every imaginary mode, which is 0.1% of all, taken as a real one of the same size, the sums over the zone give a mean frequency of 329 cm⁻¹, a zero-point energy of 61.3 meV per atom, and at 298 K an entropy of 21.2 and a heat capacity of 19.8 J/(K·mol of atoms). The lowest gap in the spectrum runs from 628 to 716 cm⁻¹.", "The forces are those of its calculated antiferromagnetic order at 0 K."]}, "run_times": {"this_property": ["Our DFT code, r²SCAN+U single point (15 atoms, 144 k-points, spin-polarised): 39 s on 4 vCPUs (AMD EPYC).", "Our DFT code, r²SCAN+U single point, 56 runs (spin-polarised): from 12 s (15 atoms, 144 k-points) to 62 s (30 atoms, 72 k-points) on 16 vCPUs (AMD EPYC), summing to 35 min.", "Our DFT code, PBEsol+U single point, 2 runs (15 atoms, spin-polarised): 11 s (4×4×4 k-mesh) and 25 s (288 k-points) on 4 vCPUs (AMD EPYC).", "Our DFT code, PBEsol+U relaxation (15 atoms, 4×4×4 k-mesh, spin-polarised, 6 steps): 19 s on 4 vCPUs (AMD EPYC).", "Our DFT code, PBEsol+U single point with band energies (15 atoms, 288 k-points, bands at 38 k-points, spin-polarised): 16 s on 16 vCPUs (AMD EPYC).", "Our DFT code, PBEsol+U single point with band energies, 5 runs (15 atoms, 288 k-points, spin-polarised): from 27 s (bands at 7 k-points) to 34 s (bands at 19 k-points) on 4 vCPUs (AMD EPYC), summing to 2.5 min.", "Our DFT code, PBEsol+U DFPT permittivity and Born charges with their ground state (15 atoms, 100 k-points, further k-points of its own for the field's response, spin-polarised): 53 s on 16 vCPUs (AMD EPYC).", "phonopy, phonon spectrum and thermal properties from given force constants (15 atoms): 3 s on 4 vCPUs (AMD EPYC).", "phonopy, phonon density of states from given force constants (15 atoms): 2 s on 4 vCPUs (AMD EPYC).", "phonopy, phonon dispersion from given force constants (15 atoms): 2 s on 4 vCPUs (AMD EPYC).", "Together these used 9.8 vCPU-hours."]}}